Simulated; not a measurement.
{"property": "core-level binding energies and their shifts (XPS)", "surface": "bare Ag(111)", "species": "What this step leaves on the surface.", "step": "Dissociative adsorption, on bare Ag(111): ZnEt₂ dissociates at its bond to Et", "equation": "ZnEt₂ → ZnEt* + Et*", "notation": "A star marks what is bound to the surface. Et is ethyl.", "molecules": ["ZnEt₂, diethylzinc (DEZ)"], "structure_from": "r²SCAN+rVV10 in our DFT code relaxed it, after a search with a learned potential. In that functional the step's energy is -0.68 eV, where a negative one is downhill. That doesn't show that the step occurs, and the product may have lower forms.", "series": ["Core levels after a step on several surfaces: ZnEt₂ dissociates at its bond to Et, changing the surface"], "slab": "The slab was cut from the bulk crystal, with 4 atomic layers. The lowest 2 are held at the bulk's places. Here its cell has 64 Ag, Zn, 4 C and 10 H in all, on 1.15 nm², which makes 0.87 of the added species per nm².", "definition": "A binding energy is the energy that takes one electron out of that atom's core shell, with the other electrons relaxed and the nuclei held, as in the main line of an X-ray photoelectron spectrum (XPS). It counts from the Fermi level. For a shift from a gas, the clean face's work function is added. A shift is this line less the other, so that a positive one is a higher binding energy. Its initial-state part is the change in the depth of the shell's Kohn–Sham level without a hole, and its final-state part is the rest, which is negative where the hole is better screened. Satellites, multiplets and vibrations are left out.", "method": "Plane-wave PAW DFT in VASP 6.6.1, in r²SCAN, RPBE and PBEsol, all on that one structure, with a cutoff of 450 eV, real-space projectors, Gaussian smearing of 0.15 eV, a shifted 4×4 mesh, and the Coulomb kernel cut off across the vacuum. The PAW files are Ag, Zn, C and H. Each energy is the difference of two self-consistent total energies, with and without the hole (ΔSCF). The hole is spherical and has no spin, and the rest of the core is frozen. The runs have no spin. The electron goes to the Fermi level. Our own classical correction, for a charge and its mirror image with the calculated dipole, takes out the repulsion of the hole's periodic images. Charges are Bader's, from critic2, and count the hole's own. They're only a rough guide to a shift, since a hole makes its atom's basin swell, and the border between two atoms of one element moves easily. So a species' gain of Bader electrons overstates what the hole draws from the slab, most of all where its atom is bonded to the surface. A bond here is a distance within about 0.4 Å of the sum of two covalent radii.", "scale": "The calculation gives only differences, so each functional is made to match one measured line of each element, which no shift depends on: Zn 2p3/2 at 1021.8 eV from the Fermi level in zinc (as given by the X-Ray Data Booklet); C 1s at 290.84 eV in CH4 gas (as given by Wang and Chong, 2025); Ag 3d5/2 at 368.3 eV from the Fermi level in silver (as given by the X-Ray Data Booklet).", "known_errors": "Our lab check was on faces of metals, clean and with atoms or small molecules. r²SCAN missed 19 measured shifts of the substrate's own top atoms by 0.07 eV on average, or 20% of their mean size (RPBE by 0.06 eV and PBEsol by 0.06 eV), and by 0.1 at most, and had the right sign in 15 of the 15 of 0.2 eV or more. It missed 34 binding energies by 0.20 eV on average, or 0.05% (RPBE by 0.26 eV and PBEsol by 0.27 eV), and by 0.7 at most. In a change of those from one species or surface to another it missed by 0.29 eV, or 23% of the changes' mean size. That met our own marks. It had no case like this one, with such a species on this sort of substrate, so these values' errors may be larger. The scale of Zn is set in a metallic crystal, and carries over to other materials less well. On such scales r²SCAN's binding energies of gases were off from measurements by -0.1 to +0.1 eV for Sn, -1.2 to -0.3 eV for Ti, -1.1 to -0.3 eV for Cr, +0.3 to +0.4 eV for Fe and +0.2 to +0.9 eV for Co (at most 0.3%), and no other element was tested. A distance between such a line and another element's has that error too, and shifts between like compounds should be surer. On the molecules by which we chose the PAW files, r²SCAN's shifts differed on average from those of all-electron PySCF, whose whole core relaxes, by 0.14 eV for Zn (6%; 3 molecules; 0.29 eV in the final-state part alone), 0.05 eV for C (1%; 10 molecules; 0.03 eV in the final-state part alone) and 0.03 eV for Ag (5%; 3 molecules; 0.08 eV in the final-state part alone). In tests on Al, Cu or Ru, a line moved by 0.02 eV on average and 0.07 at most with the holes twice as far apart, at the same coverage (6 holes, in PBEsol); by 0.01 eV on average and 0.02 at most with a finer k-mesh (6 holes, in PBEsol); by 0.04 eV on average and 0.14 at most with a cutoff of 600 eV and exact projectors (6 holes, in r²SCAN). At the top of a tall species the holes' distance moved one by 0.11 eV. No thicker slab of a metal was tested. No shift of a surface species from a free molecule was checked against measurements, and such a one also has the error of the face's vacuum level. The lines are for this coverage, and include the field of the species in the other cells. In three PBEsol tests outside metals, a quarter of the coverage moved a line by 0.14 to 0.37 eV, or 14 to 27% of the species' change to the vacuum level. A line also depends on its structure: bonds 0.02 Å shorter moved one molecule's Hf 4f by 0.22 eV.", "substrate": {"about": "Its own lines are of a hole in a supercell of 64 atoms of the bulk crystal, at the slab's calculated lattice. The scales' crystals have lattices of their own, so even a pure metal's line can differ a little from the one that sets its scale.", "binding_energy_eV": {"Ag 3d5/2": {"r²SCAN": 368.31, "RPBE": 368.31, "PBEsol": 368.31}}, "clean_face's_work_function_eV": {"r²SCAN": 4.43, "RPBE": 4.24, "PBEsol": 4.59}, "work_function_with_the_species_in_r²SCAN_eV": 4.34}, "lines": [{"line": "Zn 2p3/2", "atom": "Zn1", "which_is": "Zn in C2H5Zn, bonded to C, and to 3 Ag of the surface", "atoms_like_it_with_itself": 1, "bond_lengths_ang": {"C": [1.96], "surface Ag": [2.62, 2.64, 2.65]}, "height_over_the_clean_face's_outermost_heavy_atom_ang": 2.0, "binding_energy_eV": {"r²SCAN": 1021.47, "RPBE": 1021.48, "PBEsol": 1021.42}, "shifts": [{"from": "free ZnEt2's Zn bonded to 2 C", "eV": {"r²SCAN": -2.51, "RPBE": -2.56, "PBEsol": -2.35}, "initial-state_part_in_r²SCAN_eV": 0.44, "final-state_part_in_r²SCAN_eV": -2.95}], "in_r²SCAN": {"bader_charge_without_and_with_the_hole_e": [0.54, 0.81], "species'_gain_of_bader_electrons_with_the_hole": 0.81, "correction_for_the_hole's_images_already_included_eV": 0.0}}, {"line": "C 1s", "atom": "C2", "which_is": "C in C2H5, bonded to 2 H and C, and to Ag of the surface", "atoms_like_it_with_itself": 1, "bond_lengths_ang": {"H": [1.09, 1.09], "C": [1.52], "surface Ag": [2.21]}, "height_over_the_clean_face's_outermost_heavy_atom_ang": 2.3, "binding_energy_eV": {"r²SCAN": 282.71, "RPBE": 282.8, "PBEsol": 282.88}, "shifts": [{"from": "free ZnEt2's C bonded to 2 H, C and Zn", "eV": {"r²SCAN": -2.31, "RPBE": -2.39, "PBEsol": -2.14}, "initial-state_part_in_r²SCAN_eV": 0.96, "final-state_part_in_r²SCAN_eV": -3.27}], "in_r²SCAN": {"bader_charge_without_and_with_the_hole_e": [-0.17, -1.09], "species'_gain_of_bader_electrons_with_the_hole": 0.77, "correction_for_the_hole's_images_already_included_eV": -0.01}}, {"line": "C 1s", "atom": "C3", "which_is": "C in C2H5Zn, bonded to 2 H, C and Zn", "atoms_like_it_with_itself": 1, "bond_lengths_ang": {"H": [1.09, 1.09], "C": [1.53], "Zn": [1.96]}, "height_over_the_clean_face's_outermost_heavy_atom_ang": 3.9, "binding_energy_eV": {"r²SCAN": 283.24, "RPBE": 283.36, "PBEsol": 283.38}, "shifts": [{"from": "free ZnEt2's C bonded to 2 H, C and Zn", "eV": {"r²SCAN": -1.78, "RPBE": -1.83, "PBEsol": -1.64}, "initial-state_part_in_r²SCAN_eV": 0.47, "final-state_part_in_r²SCAN_eV": -2.25}], "in_r²SCAN": {"bader_charge_without_and_with_the_hole_e": [-0.3, -1.12], "species'_gain_of_bader_electrons_with_the_hole": 0.72, "correction_for_the_hole's_images_already_included_eV": -0.12}}, {"line": "C 1s", "atom": "C4", "which_is": "C in C2H5, bonded to 3 H and C", "atoms_like_it_with_itself": 1, "bond_lengths_ang": {"H": [1.09, 1.09, 1.1], "C": [1.52]}, "height_over_the_clean_face's_outermost_heavy_atom_ang": 3.0, "binding_energy_eV": {"r²SCAN": 284.13, "RPBE": 284.19, "PBEsol": 284.09}, "shifts": [{"from": "free ZnEt2's C bonded to 3 H and C", "eV": {"r²SCAN": -1.8, "RPBE": -1.9, "PBEsol": -1.73}, "initial-state_part_in_r²SCAN_eV": 0.48, "final-state_part_in_r²SCAN_eV": -2.28}], "in_r²SCAN": {"bader_charge_without_and_with_the_hole_e": [-0.01, -1.12], "species'_gain_of_bader_electrons_with_the_hole": 0.56, "correction_for_the_hole's_images_already_included_eV": -0.04}}, {"line": "C 1s", "atom": "C5", "which_is": "C in C2H5Zn, bonded to 3 H and C", "atoms_like_it_with_itself": 1, "bond_lengths_ang": {"H": [1.09, 1.09, 1.1], "C": [1.53]}, "height_over_the_clean_face's_outermost_heavy_atom_ang": 4.0, "doubt": "The hole draws much of an electron from the slab, although it lies over 4 Å above the surface. That state may be weak in a spectrum, whose main line would then lie higher.", "binding_energy_eV": {"r²SCAN": 284.47, "RPBE": 284.56, "PBEsol": 284.44}, "shifts": [{"from": "free ZnEt2's C bonded to 3 H and C", "eV": {"r²SCAN": -1.47, "RPBE": -1.53, "PBEsol": -1.38}, "initial-state_part_in_r²SCAN_eV": 0.33, "final-state_part_in_r²SCAN_eV": -1.8}], "in_r²SCAN": {"bader_charge_without_and_with_the_hole_e": [-0.01, -1.09], "species'_gain_of_bader_electrons_with_the_hole": 0.56, "correction_for_the_hole's_images_already_included_eV": -0.15}}, {"line": "Ag 3d5/2", "atom": "Ag6", "which_is": "surface Ag bonded to 9 Ag, and to C of the species", "atoms_like_it_with_itself": 1, "bond_lengths_ang": {"Ag": "2.87 to 2.97", "species C": [2.21]}, "height_over_the_clean_face's_outermost_heavy_atom_ang": 0.1, "binding_energy_eV": {"r²SCAN": 368.1, "RPBE": 368.14, "PBEsol": 368.15}, "shifts": [{"from": "the substrate's own line", "eV": {"r²SCAN": -0.22, "RPBE": -0.18, "PBEsol": -0.16}, "initial-state_part_in_r²SCAN_eV": 0.02, "final-state_part_in_r²SCAN_eV": -0.24}], "in_r²SCAN": {"bader_charge_without_and_with_the_hole_e": [0.06, 0.49], "correction_for_the_hole's_images_already_included_eV": 0.0}}, {"line": "Ag 3d5/2", "atom": "Ag7", "which_is": "surface Ag bonded to 9 Ag, and to Zn of the species", "atoms_like_it_with_itself": 3, "bond_lengths_ang": {"Ag": "2.87 to 2.94", "species Zn": [2.64]}, "height_over_the_clean_face's_outermost_heavy_atom_ang": 0.0, "binding_energy_eV": {"r²SCAN": 368.29, "RPBE": 368.31, "PBEsol": 368.3}, "shifts": [{"from": "the substrate's own line", "eV": {"r²SCAN": -0.02, "RPBE": 0.0, "PBEsol": -0.01}, "initial-state_part_in_r²SCAN_eV": -0.02, "final-state_part_in_r²SCAN_eV": 0.0}], "in_r²SCAN": {"bader_charge_without_and_with_the_hole_e": [-0.08, 0.33], "range_of_the_like_atoms'_initial-state_shifts_from_this_one_eV": [-0.02, 0.05], "correction_for_the_hole's_images_already_included_eV": 0.0}}], "agreement_of_the_functionals": {"shifts_whose_sign_they_agree_on": 6, "shifts_whose_sign_they_disagree_on": 0, "other_shifts_within_0.1_eV_of_zero_in_one_or_more": 1, "their_mean_span": "0.15 eV, or 10% of the shifts' mean size"}, "clean_face's_top_atoms'_binding_energies_in_r²SCAN_eV": ["Ag bonded to 9 Ag, 0.0 Å deep: 368.14", "Ag bonded to 12 Ag, 2.3 Å deep: 368.39"], "structure": {"about": "In Å, with z along the outward normal. The atoms with lines are numbered, and the rest of the species and the slab's nearest atoms follow.", "cell_ang": [[11.53, 0.0, 0.0], [-5.765, 9.985, 0.0], [0.0, 0.0, 23.0]], "atoms": ["Zn1 0.00 0.00 0.00", "C2 -3.17 2.04 0.28", "C3 0.08 0.57 1.88", "C4 -3.77 0.84 0.98", "C5 0.75 1.94 1.97", "Ag6 -2.93 1.69 -1.89", "Ag7 -1.46 -0.86 -2.03", "H -3.76 0.98 2.06", "H -4.80 0.66 0.67", "H -3.21 -0.08 0.77", "H -2.14 2.25 0.59", "H -3.76 2.95 0.44", "H 0.21 2.70 1.40", "H 0.81 2.29 3.01", "H 1.77 1.92 1.57", "H 0.63 -0.19 2.44", "H -0.94 0.60 2.27", "Ag 1.41 -0.85 -2.03", "Ag -0.02 1.66 -2.07", "Ag -4.36 4.17 -2.04", "Ag -2.90 0.02 -4.34", "Ag -0.03 -3.34 -2.01", "Ag -1.47 -2.50 -4.38", "Ag -2.91 -3.34 -2.04", "Ag -5.82 1.65 -2.05", "Ag -1.46 4.17 -2.04", "Ag -4.36 -0.86 -2.05", "Ag -0.04 -0.01 -4.42", "Ag -4.34 2.48 -4.37", "Ag -1.49 2.48 -4.37"]}, "run_times": ["the ground state of a slab in VASP, in PBEsol and then RPBE and then r²SCAN (79 atoms): 2,155 s on 16 vCPUs (AMD EPYC).", "a core hole of a slab in VASP, in PBEsol and then RPBE and then r²SCAN, 7 runs (79 atoms): 1,672 to 2,910 s each on 16 vCPUs (AMD EPYC, Intel Xeon)."]}